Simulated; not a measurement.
{"formula": "Ba2TiSe4", "space_group": "P2_1/m", "property": "Seebeck coefficient against doping and temperature", "of": {"carriers": "electrons"}, "method": {"name": "Boltzmann equation at a constant relaxation time, on r²SCAN's bands with spin–orbit coupling and without rVV10", "program": "The DFT code and BoltzTraP2 26.3.1", "known_error": "In our only tests with gaps over 1 eV in r²SCAN, on three oxides and TiCoSb, whose gaps reach 2.2 eV, it fell short of all 14 measured coefficients, typically by a third. Our checks add no k-points between the lines that a note describes, so a value can occasionally be off by several times what they show, above all where many bands cross near an edge, as in a supercell."}, "notes": ["Each mass is that of one parabolic band with as many electrons and the same conductivity or Seebeck coefficient.", "The values without an axis are for grains of all orientations side by side. In so low a symmetry the axes are the conductivity's principal ones, which are found anew at each doping and temperature.", "While one sign of carrier conducts, the coefficient depends on how the relaxation time changes with energy, and not on its length. The second set of values has scattering in proportion to the density of states, which in doped crystals missed measurements by more, nearly always falling short, and sometimes had the wrong sign.", "The highest power factor is sought among the dopings of 10¹⁷ to 10²¹ per cm³ that give the coefficient the carriers' own sign, and leave the Fermi level within 0.5 eV of the gap.", "Doping only moves the Fermi level in the static crystal's bands, which is crude at 10²¹ per cm³. Phonon drag and polarons are left out, and whether the crystal can be so doped or so heated isn't calculated.", "The remaining notes are on the crystal's structure and ground state.", "The gap in r²SCAN+rVV10 is typically 20 to 30% too narrow, by our tests."], "structure": {"cell": {"a": 7.06, "b": 7.023, "c": 9.27, "beta": 109.28}, "sites": [["Ba", "2e", 0.2087, 0.25, 0.0408], ["Ba", "2e", 0.2935, 0.25, 0.5792], ["Ti", "2e", 0.791, 0.25, 0.2096], ["Se", "2e", 0.5793, 0.25, 0.3633], ["Se", "2e", 0.6269, 0.25, 0.9398], ["Se", "4f", 0.0157, 0.5088, 0.2754]], "relaxed_in": "r²SCAN+rVV10", "starting_structure": "a calculated one from the Alexandria database"}, "values": {"net_doping_per_cm3": [1e+18, 1e+19, 1e+20, 1e+21], "seebeck_coefficient_microvolt_per_K": {"300 K": [-616, -418, -222, -49], "600 K": [-692, -494, -297, -116], "900 K": [-753, -555, -358, -172]}, "seebeck_coefficient_with_scattering_by_density_of_states_microvolt_per_K": {"300 K": [-590, -391, -194, -5], "600 K": [-650, -452, -254, -57], "900 K": [-699, -501, -302, -107]}, "seebeck_coefficient_by_axis_microvolt_per_K": {"best conducting": {"300 K": [-612, -414, -218, -35], "600 K": [-680, -481, -284, -97], "900 K": [-735, -536, -339, -150]}, "second": {"300 K": [-617, -418, -222, -52], "600 K": [-692, -494, -297, -119], "900 K": [-755, -557, -360, -178]}, "third": {"300 K": [-646, -447, -250, -104], "600 K": [-757, -559, -363, -184], "900 K": [-815, -616, -418, -223]}}, "conductivity_over_relaxation_time_1e18_per_ohm_m_s": {"300 K": [0.015, 0.15, 1.4, 10], "600 K": [0.01, 0.099, 0.96, 7.0], "900 K": [0.0064, 0.064, 0.62, 5.0]}, "conductivity_over_relaxation_time_by_axis_1e18_per_ohm_m_s": {"best conducting": {"300 K": [0.025, 0.25, 2.4, 16], "600 K": [0.016, 0.16, 1.5, 10], "900 K": [0.0096, 0.095, 0.93, 7.1]}, "second": {"300 K": [0.016, 0.16, 1.5, 11], "600 K": [0.011, 0.11, 1.0, 7.7], "900 K": [0.007, 0.069, 0.68, 5.6]}, "third": {"300 K": [0.003, 0.03, 0.31, 3.1], "600 K": [0.003, 0.03, 0.3, 2.8], "900 K": [0.0026, 0.026, 0.26, 2.4]}}, "fermi_level_above_the_conduction_band_bottom_eV": {"300 K": [-0.13, -0.07, 0.0, 0.11], "600 K": [-0.32, -0.2, -0.07, 0.07], "900 K": [-0.54, -0.36, -0.18, 0.02]}, "conductivity_mass_in_electron_masses": {"300 K": [1.9, 1.9, 2.0, 2.8], "600 K": [2.8, 2.8, 2.9, 4.0], "900 K": [4.4, 4.4, 4.5, 5.6]}, "seebeck_mass_in_electron_masses": {"300 K": [2.6, 2.6, 2.5, 1.6], "600 K": [2.3, 2.3, 2.3, 2.2], "900 K": [2.5, 2.5, 2.5, 2.5]}, "highest_power_factor_over_relaxation_time_1e10_W_per_m_K2_s": {"300 K": 7.5, "600 K": 12, "900 K": 15}, "doping_at_that_power_factor_per_cm3": {"300 K": 2e+20, "600 K": 4e+20, "900 K": 9e+20}, "seebeck_coefficient_at_that_power_factor_microvolt_per_K": {"300 K": -171, "600 K": -183, "900 K": -183}, "gap_of_these_bands_eV": 2.15}, "ground_state": {"method": "r²SCAN+rVV10", "program": "dft", "energy_above_hull_meV_per_atom": 0, "magnetic_order": "none"}, "notes_on_the_results": {"notes": ["The bands have a gap of 2.15 eV, against a gap of 2.17 eV without spin–orbit coupling.", "Within 0.3 eV of their bottom, the conduction bands have minima at Γ (one valley), at a point near k = (0, 0.25, 0) (2 valleys, 0.18 eV higher), at the zone-boundary point k = (0, 0, 0.5) (one valley, 0.18 eV higher), at the zone-boundary point k = (0.5, 0, 0) (one valley, 0.20 eV higher) and further off at other points. Here k is in the reciprocal axes of the conventional cell. Valleys with a barrier of under 15 meV between them count as one. Where two bands cross, the interpolation can make the crossing look like a valley.", "The sums count the calculated bands' states within 1.2 eV of the band edges, with BoltzTraP2's limit on the Fermi function's argument (fd._FD_XMAX) set to 60. For the second set, our script finds the mean squared velocity at each energy in bins of 0.005 meV, on up to eight randomly shifted k-meshes.", "BoltzTraP2 interpolated the bands from 562 k-points that symmetry leaves distinct, and misses further points near the edges by about 1 meV. The crystal's lattice planes lie up to 8.8 Å apart, so each k-point near a band edge was put on a line of 12 across the zone, at right angles to those planes. As a check, the sums were repeated with lines of half as many, and with a Fourier series that is smoother from one line to the next, each time with other random shifts. That changes the given tables of Seebeck coefficients and conductivities by 2% or less, with a coefficient's size taken as at least 86 μV/K and at most 500."]}, "run_times": {"this_property": ["r²SCAN single point (14 atoms, 24 k-points): 26 s on 4 vCPUs (AMD EPYC).", "r²SCAN single point (14 atoms, 96 k-points): 11 s on 16 vCPUs (AMD EPYC).", "r²SCAN single point with band energies, 3 runs (14 atoms, 24 k-points): from 11 s (bands at 30 k-points) to 17 s (bands at 76 k-points) on 16 vCPUs (AMD EPYC), summing to 41 s.", "r²SCAN+SOC single point with band energies, 3 runs (14 atoms, 24 k-points): from 45 s (bands at 33 k-points) to 96 s (bands at 176 k-points) on 16 vCPUs (AMD EPYC), summing to 3.5 min.", "r²SCAN+SOC single point with band energies, 2 runs (14 atoms, 24 k-points, bands at 140 k-points): 99 s to 2.1 min each on 16 vCPUs (Intel Xeon).", "BoltzTraP2, band interpolation and Boltzmann transport, 3 runs (14 atoms, 18 bands): from 20 s (562 irreducible k-points) to 25 s (421 irreducible k-points) on 4 vCPUs (AMD EPYC), summing to 69 s.", "BoltzTraP2, band interpolation and search for valleys (14 atoms, 18 bands, 288 irreducible k-points): 2 s on 4 vCPUs (AMD EPYC).", "Together these used 2.3 vCPU-hours."]}}